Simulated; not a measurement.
{"formula": "Sr2CrTiO6", "space_group": "C2/m", "property": "effective masses", "method": {"name": "r²SCAN+U without spin–orbit coupling or phonons, as the bare bands' conductivity masses, averaged over each edge's carriers at 300 K", "program": "The DFT code and BoltzTraP2 26.3.1", "known_error": "We have no test on magnets, whose masses depend strongly on the functional and the U."}, "notes": ["A carrier's mass is the harmonic mean over directions.", "The distance to the next band is the least at one k-point, among the states within 0.1 eV of the edge.", "The moments are held in their order, which a real crystal may have lost at 300 K. Another order, even of nearly the same energy, can halve or double a heavy mass.", "These masses can depend strongly on the U, and with the same U two codes differed by a quarter in one of our tests. Real carriers in such a crystal may hop as small polarons, which are left out.", "The remaining notes are on the crystal's structure and ground state.", "r²SCAN+U can choose the wrong magnetic order, or give one to a crystal that really has none.", "With a U, an order of the d orbitals can distort a crystal far more than it really does."], "caution": "Some of these results are doubtful; see the notes after them.", "structure": {"cell": {"a": 9.513, "b": 5.437, "c": 5.437, "beta": 124.81}, "sites": [["Sr", "4i", 0.2499, 0, 0.7499], ["Cr", "2a", 0, 0, 0], ["Ti", "2d", 0, 0.5, 0.5], ["O", "4i", 0.2514, 0, 0.2467], ["O", "8j", 0.0025, 0.2453, 0.2478]], "relaxed_in": "r²SCAN+U (U = 1 eV on Cr and 1.4 eV on Ti)", "starting_structure": "a calculated one from the Alexandria database"}, "values": {"electron_mass_mₑ": 0.73, "electron_masses_by_direction_mₑ": {"along b": 0.5, "along c": 0.51, "normal to the bc plane": 8.1}, "electron_density_of_states_mass_mₑ": 1.1, "effective_density_of_conduction_states_at_300_K_per_cm3": 2.8e+19, "distance_to_the_next_conduction_band_of_its_spin_eV": 1.26, "hole_mass_mₑ": 2.8, "hole_masses_by_direction_mₑ": {"normal to the bc plane": 1.6, "along b": 4.2, "along c": 4.4}, "hole_density_of_states_mass_mₑ": 3.7, "effective_density_of_valence_states_at_300_K_per_cm3": 1.8e+20, "distance_to_the_next_valence_band_of_its_spin_eV": 0.01}, "ground_state": {"method": "r²SCAN+U", "program": "dft", "energy_above_hull_meV_per_atom": 16, "magnetic_order": "antiferromagnetic"}, "notes_on_the_results": {"notes": ["HSE06 puts a band edge in another valley, so the masses may differ from these.", "The gap of these bands, 0.16 eV, is well under HSE06's, 1.50, but HSE06 can overstate the gaps of such compounds, so either may be the nearer.", "The real crystal may be a metal, without these band edges.", "The magnetic cell is twice as large as the crystal's primitive cell. That folds the bands, so the next band can be the same one, brought from another wavevector.", "The remaining notes are on the crystal's structure and ground state.", "The crystal's structure is within 0.1 Å of space group Fm-3m.", "The crystal's relaxation began in space group Fm-3m with 10 atoms in the primitive cell, and didn't keep that symmetry.", "Against the structure on which the magnetic orders were first compared, the lowest one's relaxation strains the crystal by up to 1.1% and shifts atoms by up to 0.04 Å.", "In our tests on oxides of tetravalent or pentavalent Cr, so narrow a gap in r²SCAN with a U was typically a quarter of HSE06's. So it may be several times too narrow, though the only one that we could set against measurement was too wide."]}, "run_times": {"this_property": ["r²SCAN+U single point with band energies, 6 runs (20 atoms, 512 k-points, spin-polarised): from 36 s (bands at 255 k-points) to 93 s (bands at 320 k-points) on 16 vCPUs (AMD EPYC), summing to 6.3 min.", "BoltzTraP2, band interpolation and Boltzmann transport (20 atoms, 14 bands, 673 irreducible k-points): 24 s on 4 vCPUs (AMD EPYC).", "Together these used 1.7 vCPU-hours."]}}